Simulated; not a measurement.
{"formula": "YCr(PO4)2", "space_group": "P-3m1", "property": "band gap and magnetic moments under pressure", "method": {"name": "r²SCAN+U (U = 1 eV on Cr), from cells of slightly less and more volume with the shape and atoms relaxed, at 0 K", "program": "dft", "known_error": "In our tests of r²SCAN on nine mostly stiff crystals without moments, the gap's dE/d ln V was on average 1.0 eV from the measured one and its dE/dP 7 meV per GPa, though a soft crystal's error per GPa can be many times that, and those tests say nothing of a magnet's slopes."}, "notes": ["The remaining notes are on the crystal's structure and ground state.", "In our tests on oxides, the gap in r²SCAN with a U missed measured ones by 0.5 eV on average, and was about as often too wide as too narrow.", "r²SCAN+U can choose the wrong magnetic order, or give one to a crystal that really has none."], "caution": "Some of these results are doubtful; see the notes after them.", "values": {"gap_slope_with_pressure_meV_per_GPa": 24.8, "gap_slope_with_log_volume_eV": -3.44, "least_direct_gap_slope_with_log_volume_eV": -3.5, "log_moment_slope_with_log_volume": 0.14, "hydrostatic_bulk_modulus_GPa": 139}, "structure": {"cell": {"a": 5.059, "c": 6.425}, "sites": [["Y", "1a", 0, 0, 0], ["Cr", "1b", 0, 0, 0.5], ["P", "2d", "1/3", "2/3", 0.2234], ["O", "2d", "1/3", "2/3", 0.9874], ["O", "6i", 0.1669, 0.8331, 0.2977]], "relaxed_in": "r²SCAN+U (U = 1 eV on Cr)", "starting_structure": "a calculated one from the Alexandria database"}, "ground_state": {"method": "r²SCAN+U", "program": "dft", "energy_above_hull_meV_per_atom": 101, "band_gap_eV": 3.58, "magnetic_order": "antiferromagnetic"}, "notes_on_the_results": {"notes": ["With 2% less and more volume (steps of 0.02 in ln V), and the shape and atoms relaxed, in the same magnetic order, the pressure changes by +2.91 and −2.65 GPa, which is a bulk modulus of 139 GPa. Each 1% of volume changes a by 0.26% and c by 0.48%.", "The r²SCAN+U gap changes by +68 meV when squeezed and by −70 meV when stretched, so dE/d ln V is −3.44 eV and dE/dP is 24.8 meV per GPa.", "The least direct gap changes by +69 meV when squeezed and by −71 meV when stretched, so its dE/d ln V is −3.50 eV and its dE/dP is 25.2 meV per GPa.", "The integral of the spin density's size, which is 0.26 μB per atom, changes by −0.28% when squeezed and by +0.29% when stretched, so d ln m/d ln V is 0.14.", "Its elastic constants give a hydrostatic bulk modulus of 131 GPa instead, so the modulus and any slopes are rough."]}, "run_times": {"this_property": ["r²SCAN+U relaxation in a fixed cell, 7 runs (24 atoms, 135 k-points, spin-polarised): from 19 s (1 step) to 76 s (5 steps) on 16 vCPUs, summing to 5.4 min.", "r²SCAN+U single point with band energies, 3 runs (24 atoms, 135 k-points, bands at 54 k-points, spin-polarised): 14 to 25 s each on 16 vCPUs (AMD EPYC), summing to 56 s.", "Together these used 1.7 vCPU-hours."]}}